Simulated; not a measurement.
{"formula": "K2GeF6", "space_group": "P-3m1", "property": "lattice thermal conductivity", "of": {"temperature_K": 600}, "method": {"name": "the phonons' Boltzmann equation with three-phonon, four-phonon and isotope scattering, and wave-like tunnelling between branches, on forces from r²SCAN", "program": "The DFT code, phono3py 4.13 and FourPhonon 1.3, with our own scripts for the force constants", "known_error": "In our tests near 300 K, some in PBEsol, crystals that were too anharmonic for this method or had imaginary modes came out at 0.3 to 4 times the measured value."}, "notes": ["Wavevectors q are in the reciprocal axes of the conventional cell.", "The remaining notes are on the crystal's structure and ground state.", "The gap of a halide in r²SCAN is typically 25 to 35% too narrow, by our tests."], "caution": "Some of these results are doubtful; see the notes after them.", "structure": {"cell": {"a": 5.61, "c": 4.614}, "sites": [["K", "2d", "1/3", "2/3", 0.2991], ["Ge", "1a", 0, 0, 0], ["F", "6i", 0.1539, 0.8461, 0.7805]], "relaxed_in": "r²SCAN", "starting_structure": "a measured one from the Crystallography Open Database"}, "values": {"conductivity_W_per_m_K": null}, "ground_state": {"method": "r²SCAN", "program": "dft", "energy_above_hull_meV_per_atom": 0, "magnetic_order": "none"}, "notes_on_the_results": {"notes": ["The conductivity isn't settled, since at 600 K the calculated widths of its phonons are on average 15.9% of their frequencies, counting none as over 100%, and we trust this perturbation theory only up to 8%. Without four-phonon scattering, whose calculated rates are unsure once they are so high, the mean width would be 5.7%. The fitted force constants give no imaginary phonon.", "The solution itself came to 0.74 W/(m K), as a mean over directions. That and the figures below may be far off, and count as no values. In our tests, crystals that were too anharmonic mostly came out at 0.4 to 0.9 times their measured conductivities, but CuI at 4 times. The force constants were fitted to the forces in 100 randomly displaced supercells, with Born charges found by perturbation theory with r²SCAN.", "By direction, the solution came to 0.77 W/(m K) in the plane of a and b, and 0.69 along c.", "The heat capacity is 2.82 MJ/(m³ K). In displacements as large as classical thermal motion's, the cubic forces are 25% of the harmonic ones. The strongest bonds set that figure, which says little of a loosely held atom. Over all the modes, most of which carry little heat, the phonons' widths are on average 15.9% of their frequencies, and would be 5.7% without four-phonon scattering. Four-phonon collisions make 36% of the scattering of those that carry the heat.", "Half of the heat is carried by phonons below 58 cm⁻¹, and nine tenths below 350, in a spectrum that reaches 645 and whose widest gap runs from 377 to 465. Half is carried by free paths of over 1.9 nm, in modes that hold 1.6% of the heat capacity. Half is carried by phonons that are faster than 2.1 km/s, and half by those that live longer than 0.97 ps. These medians follow whichever modes still carry the heat, so more scattering can raise them.", "By frequency, in steps of 50 cm⁻¹ from zero, the shares of the heat are 40, 36, 4, 2, 2, 0, 5, 4, 0 and 2%, with 4% above 500. By branch, counted from the lowest at each wavevector, the first 6 carry 20, 30, 25, 0, 1 and 1%, and the other 21 together 23%.", "These are the 8 modes with the largest shares of the heat on this mesh of 1,053 wavevectors, each with its number of equivalent wavevectors, its frequency, speed and lifetime, and their joint share: branch 3 at q = (1/9, 0, 0), ×6, 34 cm⁻¹, 4.3 km/s, 3.7 ps, 6.4%; branch 2 at q = (1/9, 0, 0), ×6, 19 cm⁻¹, 2.5 km/s, 5.3 ps, 3.1%; branch 3 at q = (1/9, 0, 1/13), ×6, 35 cm⁻¹, 3.7 km/s, 2.1 ps, 2.1%; branch 3 at q = (0, 1/9, 1/13), ×6, 39 cm⁻¹, 4.0 km/s, 1.6 ps, 2.0%; branch 2 at q = (0, 1/9, 1/13), ×6, 21 cm⁻¹, 2.5 km/s, 3.9 ps, 1.8%; branch 3 at q = (1/9, 1/9, 1/13), ×12, 58 cm⁻¹, 3.7 km/s, 1.0 ps, 1.6%; branch 3 at q = (1/9, 1/9, 0), ×6, 56 cm⁻¹, 3.9 km/s, 1.6 ps, 1.6%; branch 3 at q = (0, 0, 1/13), ×2, 22 cm⁻¹, 3.9 km/s, 4.5 ps, 1.5%. The modes nearest Γ also stand for the longer waves that the mesh misses, so their shares, and those of the lowest frequencies, depend on the mesh. The four-phonon rates are sampled at random, so the lifetime and share of a mode that is scattered mostly that way can be far off.", "It would be 47% higher without four-phonon scattering, the same with one isotope of each element, and the same by relaxation times. Tunnelling between modes gives 45% of it, or 0.33 W/(m K), which is left out of the shares of the heat above. Our own correction for the longest sound waves, which phono3py's mesh samples poorly, gives 6% of the conductivity. In grains of 100 nm, whose walls scatter every phonon, it is 0.72 W/(m K), or 97% as much. Of the heat in those grains, tunnelling aside, half is carried below 58 cm⁻¹ and nine tenths below 352, and the lowest three branches carry 74%. With the bulk crystal's tunnelling, the conductivity within such a grain is 0.75 W/(m K) along a, 0.75 along b and 0.67 along c. Tunnelling isn't calculated again for the mean values without four-phonon scattering, with one isotope of each element and in grains, but is held at 0.33 W/(m K).", "By the fitted force constants, the lowest optical mode at Γ is 86 cm⁻¹, with 96% of its kinetic energy on F; and the lowest mode of the waves that double the cell, at M, is 42 cm⁻¹, moving the atoms mostly along c, with 59% of its kinetic energy on F and 37% on Ge.", "At 600 K its phonons are strongly damped. Heat then also shifts their frequencies, which is left out, and can change the value by a third or more.", "A separate calculation of its harmonic spectrum, by frozen waves, found no imaginary mode at its own wavevectors."]}, "run_times": {"this_property": ["Drawing of randomly displaced supercells: 1 s on 4 vCPUs (AMD EPYC).", "r²SCAN single point, 90 runs: from 9 s (27 atoms, 12 k-points) to 24 s (45 atoms, 2×2×2 k-mesh) on 4 vCPUs (AMD EPYC), summing to 24 min.", "r²SCAN single point, 14 runs (45 atoms, 12 k-points): 8 to 12 s each on 16 vCPUs (AMD EPYC), summing to 2.5 min.", "r²SCAN DFPT permittivity and Born charges with their ground state (9 atoms, 80 k-points, further k-points of its own for the field's response): 13 s on 4 vCPUs (AMD EPYC).", "phono3py and FourPhonon, phonon Boltzmann transport with three-phonon scattering and randomly sampled four-phonon processes, after a fit of force constants to given forces (9 atoms, 1,053 three-phonon q-points): 3.2 min on 16 vCPUs (AMD EPYC).", "Together these used 3.2 vCPU-hours."]}}